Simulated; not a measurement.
{"material": "amorphous HfSiO₄", "defect": "electrons trapped by the film itself, singly and as a closed-shell pair", "method": "These results are calculated by density functional theory, in the hybrid HSE06 unless a key names another functional. The film is modelled by 6 periodic cells, with no surface, which were chosen from 8 for a low energy, a wide gap and few dangling bonds. First the learned potential PET-MAD-S 1.6 quenched them from the melt at about 70 K/ps, with springs to keep hot anions from pairing. r²SCAN then aged each by keeping whichever of over 100 local disturbances lowered it, and r²SCAN+rVV10 relaxed it to zero stress. Plain r²SCAN then relaxed its atoms once more. Each site is one cell, with the deepest trap that was found in it at each charge. A pair can lie elsewhere than a single carrier, or switch several bonds, so U needn't be one trap's. Our plane-wave PAW DFT code relaxed each charge at fixed volume and spin, first in r²SCAN (500 eV) from distorted starts and from the neighbouring charges' structures, and then in HSE06 (450 eV) from the best of those, at Γ. Spin–orbit coupling and zero-point motion are left out. Charged cells have Kumagai and Oba's correction, and vertical levels that of Gake et al., both in our own code, with the film's dielectric constants from perturbation theory in r²SCAN, at Γ in one to three of its cells.", "known_error": "In our tests, mostly on vacancies, H and main-group guests in oxides and nitrides, a site's thermodynamic level in HSE06 moved by 0.05 eV in VASP at the same structures (root mean square), by 0.2 in a cell four times as large, and by 0.2 with 60% more starts, which moved a mean of six sites by 0.1. Most hardly moved, and a few by 1 eV or more. Those starts moved HSE06's vertical levels by 0.4 eV, and formation energies in both HSE06 and r²SCAN by 0.2, apart from two sites in Si₃N₄. Where we compared them, HSE06's gaps of such cells lay from about 1.5 eV under measured ones (SiO₂ and AlN) to about 1 over (Nb₂O₅), so whether a level near an edge is in a real film's gap isn't settled.", "check_against_measurements": "In HSE06, eleven vertical levels in amorphous oxides were 0.9 eV from measured absorption, photoemission and detrapping energies (root mean square), which misses our bar of 0.6, though an absorption also has the attraction that these leave out. The error in a change was 1.2 eV, against 2.1 for predicting none. HSE06's thermodynamic levels in two silicate glasses failed against redox potentials in melts: under 80% of pairs were in order, and changes were worse than predicting none. A melt compensates each charge and these cells don't, and the errors follow the defect's charge, by about 1 eV for each unit.", "definitions": "A level is the Fermi level at which two relaxed charges are equal in energy, whatever barrier lies between them. A vertical level keeps the atoms of its first charge, and has no attraction between electron and hole. Each method's edges are its own highest filled and lowest empty levels of the same cell with nothing added. They can be tail states, and they and the film's own traps can lie on the miscoordinated atoms that a fast quench leaves. U is the level at which a charge gains an electron less that at which it loses one. A carrier counts as spread if under about half of it lies in a sphere of 15 atoms' volume. So small a cell can't hold a shallow, hydrogen-like state. A state with no unpaired electron is spin-restricted. Each method has its own state of each charge, which is the lowest that it found, except that one with a spread carrier has to be 0.7 eV lower to count. Charges that weren't tried can be lower, as the film itself can trap further carriers. A bond is any contact within 0.45 Å of the covalent radii's sum that no third atom bridges at over 80°. An atom's spin or share is that in its Voronoi cell.", "charges_tried": ["0", "−1", "−2"], "site": "2 of 6", "the_host_cells_atoms_by_number_of_bonds_in_r2scan": {"Hf": {"5": 3, "6": 8, "7": 5, "8": 2}, "O": {"2": 35, "3": 32, "4": 5}, "Si": {"4": 18}}, "structure_before_relaxing_made_from_the_r2scan_host": {"lattice_angstrom": [[11.216, -0.168, -0.146], [-0.168, 11.274, -0.493], [-0.139, -0.49, 11.715]], "positions_angstrom": {"Hf1": [1.93, 1.25, 8.39], "Hf2": [2.91, 9.06, 1.54], "Hf3": [10.09, 8.39, 4.92], "Hf4": [0.16, 4.84, 1.02], "Hf5": [9.53, 5.81, 10.0], "Hf6": [2.87, 10.13, 9.76], "Hf7": [6.29, 4.38, 2.33], "Hf8": [3.73, 6.86, 9.02], "Hf9": [10.75, 9.46, 1.72], "Hf10": [5.75, 0.67, 1.84], "Hf11": [1.45, 8.65, 7.02], "Hf12": [9.83, 2.53, 3.53], "Hf13": [9.43, 9.12, 8.58], "Hf14": [6.83, 5.53, 8.17], "Hf15": [1.08, 7.36, 10.75], "Hf16": [6.08, 7.21, 0.32], "Hf17": [0.97, 0.13, 5.03], "Hf18": [6.47, 8.53, 9.3], "O19": [9.74, 5.62, 2.14], "O20": [7.27, 0.01, 6.18], "O21": [1.06, 9.47, 5.3], "O22": [1.35, 10.7, 2.19], "O23": [5.61, 6.73, 10.04], "O24": [9.31, 8.12, 2.23], "O25": [11.22, 6.27, -0.28], "O26": [7.49, 9.39, 7.6], "O27": [4.58, 8.04, 1.12], "O28": [2.6, 1.83, 1.89], "O29": [9.45, 2.21, 8.17], "O30": [4.78, 4.81, 3.42], "O31": [7.71, 4.03, 3.76], "O32": [6.89, 4.81, 6.34], "O33": [3.09, 2.79, 7.92], "O34": [0.94, 1.02, 6.74], "O35": [7.64, 3.45, 0.33], "O36": [2.51, 5.75, 4.5], "O37": [10.19, -0.3, 8.95], "O38": [7.93, 9.89, 9.94], "O39": [8.47, 1.25, 4.09], "O40": [7.17, 4.47, 9.86], "O41": [9.7, 3.88, 11.03], "O42": [3.83, 0.64, 9.33], "O43": [7.16, 6.43, 2.04], "O44": [5.62, 9.14, 5.75], "O45": [0.48, 1.97, 9.48], "O46": [6.55, 2.37, 5.43], "O47": [9.89, 2.95, 1.48], "O48": [4.76, 4.96, 8.35], "O49": [11.25, 4.01, 7.08], "O50": [0.69, 6.78, 6.68], "O51": [2.0, 0.77, -0.49], "O52": [8.05, 7.11, 8.97], "O53": [5.71, 2.35, 10.27], "O54": [11.26, 1.35, 3.76], "O55": [1.95, -0.84, 8.53], "O56": [7.51, 0.28, 1.08], "O57": [3.42, 7.96, 6.87], "O58": [9.55, 10.2, 0.39], "O59": [0.28, 7.05, 3.86], "O60": [8.51, 6.8, -0.02], "O61": [8.97, 4.82, 8.13], "O62": [2.76, 0.8, 4.42], "O63": [4.92, 6.66, 5.15], "O64": [4.0, 4.26, 5.93], "O65": [10.4, 7.92, 9.88], "O66": [4.52, 8.95, 9.31], "O67": [2.79, 6.28, 10.58], "O68": [2.41, 8.95, 11.32], "O69": [0.91, 8.43, 1.08], "O70": [9.02, 3.35, 5.86], "O71": [3.8, 10.9, 1.83], "O72": [0.2, 5.91, 9.16], "O73": [5.77, 7.29, 7.58], "O74": [6.1, 0.27, 3.76], "O75": [1.98, 8.13, 9.0], "O76": [10.45, 9.96, 3.64], "O77": [1.57, 5.7, 2.08], "O78": [9.32, 1.36, 10.7], "O79": [4.89, 0.57, -0.14], "O80": [2.42, 5.34, 7.86], "O81": [9.3, 6.49, 4.73], "O82": [10.82, 4.25, 3.93], "O83": [3.54, 2.85, -0.38], "O84": [6.97, 9.04, -0.13], "O85": [8.25, 8.99, 5.14], "O86": [5.72, 2.57, 1.97], "O87": [-0.79, 8.85, 7.06], "O88": [5.74, 5.06, 0.31], "O89": [2.63, 7.98, 3.17], "O90": [1.11, 3.29, 0.37], "Si91": [7.08, 0.92, 4.85], "Si92": [2.23, 2.15, 0.32], "Si93": [10.29, 5.73, 3.76], "Si94": [9.19, 3.06, 0.0], "Si95": [7.47, 3.69, 5.36], "Si96": [4.91, 7.8, 6.26], "Si97": [8.21, -0.95, 0.35], "Si98": [8.7, 6.79, 1.59], "Si99": [3.6, 4.21, 7.48], "Si100": [6.42, 3.61, 10.97], "Si101": [4.05, 5.35, 4.75], "Si102": [7.13, 9.71, 6.02], "Si103": [10.17, 1.27, 9.29], "Si104": [1.81, 6.64, 3.36], "Si105": [4.61, 1.87, -1.09], "Si106": [2.7, 0.56, 2.85], "Si107": [0.77, 5.55, 7.69], "Si108": [9.69, 3.58, 7.34]}}, "gap_in_hse06_ev": 6.01, "gap_in_r2scan_ev": 4.84, "levels": [{"charges": "0/−1", "above_valence_edge_in_hse06_ev": 5.47, "below_conduction_edge_in_hse06_ev": 0.54, "above_valence_edge_in_r2scan_ev": 4.58}, {"charges": "−1/−2", "above_valence_edge_in_hse06_ev": 5.39, "below_conduction_edge_in_hse06_ev": 0.62, "above_valence_edge_in_r2scan_ev": 4.64}, {"charges": "0/−2", "above_valence_edge_in_hse06_ev": 5.43, "below_conduction_edge_in_hse06_ev": 0.58, "above_valence_edge_in_r2scan_ev": 4.61}], "vertical_levels": [{"from_charge": "−1", "to_charge": "0", "above_valence_edge_in_hse06_ev": 3.56, "below_conduction_edge_in_hse06_ev": 2.45}, {"from_charge": "−1", "to_charge": "−2", "above_valence_edge_in_hse06_ev": 6.62, "below_conduction_edge_in_hse06_ev": -0.61, "notes_on_hse06": ["Here it lies within the conduction band."]}, {"from_charge": "−2", "to_charge": "−1", "above_valence_edge_in_hse06_ev": 3.2, "below_conduction_edge_in_hse06_ev": 2.81}], "u_by_charge_in_hse06_ev": {"−1": -0.08}, "states_in_hse06": [{"charge": "0", "unpaired_electrons": 0, "lowest_of_the_charges_tried_at_fermi_levels": "below 5.43 eV", "unpaired_electrons_tried_in_either_method": [0], "starts": {"HSE06": 1, "r²SCAN": 3}, "largest_force_ev_per_angstrom": 0.022}, {"charge": "−1", "unpaired_electrons": 1, "carriers": "bound", "correction_included_in_hse06_ev": 0.19, "atoms_with_most_spin": [{"atom": "Hf18", "spin": 0.39, "bonds": "O at 1.99, O at 2.08, O at 2.12, O at 2.18, O at 2.19, O at 2.20 Å"}, {"atom": "Hf16", "spin": 0.27, "bonds": "O at 1.91, O at 2.06, O at 2.08, O at 2.25, O at 2.34, O at 2.44 Å"}], "other_minima": [{"uncorrected_energy_over_this_in_hse06_ev": 0.23, "unpaired_electrons": 1}, {"uncorrected_energy_over_this_in_hse06_ev": 0.33, "unpaired_electrons": 1}, {"uncorrected_energy_over_this_in_hse06_ev": 0.47, "unpaired_electrons": 1}, {"uncorrected_energy_over_this_in_hse06_ev": 0.7, "unpaired_electrons": 1}], "unpaired_electrons_tried_in_either_method": [1], "starts": {"HSE06": 6, "r²SCAN": 13}, "largest_force_ev_per_angstrom": 0.018, "relaxed_positions_of_atoms_that_moved_over_0.15_angstrom": {"Hf16": [6.2, 7.41, 0.28], "O38": [7.89, 9.56, 10.19], "O56": [7.57, 0.42, 1.01], "O58": [9.65, 10.36, 0.5], "O84": [7.2, 9.13, 0.81], "Si97": [8.25, -0.99, 0.6]}}, {"charge": "−2", "unpaired_electrons": 0, "carriers": "bound", "lowest_of_the_charges_tried_at_fermi_levels": "above 5.43 eV", "correction_included_in_hse06_ev": 0.61, "trapped_pairs": [{"what": "a pair of electrons", "mainly_on": [{"atom": "Hf18", "share": 0.23, "bonds": "O at 2.02, O at 2.08, O at 2.08, O at 2.19, O at 2.24, O at 2.30 Å"}, {"atom": "Hf16", "share": 0.2, "bonds": "O at 1.91, O at 2.08, O at 2.10, O at 2.26, O at 2.31, O at 2.59 Å"}, {"atom": "Si97", "share": 0.17, "bonds": "O at 1.63, O at 1.68, O at 1.71, O at 1.72 Å"}]}], "unpaired_electrons_tried_in_either_method": [0], "starts": {"HSE06": 1, "r²SCAN": 29}, "largest_force_ev_per_angstrom": 0.021, "relaxed_positions_of_atoms_that_moved_over_0.15_angstrom": {"Hf3": [9.82, 8.32, 4.86], "Hf9": [10.81, 9.46, 1.87], "Hf16": [6.15, 7.36, 0.32], "Hf17": [1.07, 0.16, 5.14], "O21": [1.6, 9.68, 5.38], "O24": [9.53, 8.06, 2.6], "O27": [4.61, 8.23, 1.04], "O38": [8.07, 9.54, 10.15], "O44": [5.5, 9.2, 5.89], "O56": [7.35, -0.19, 1.11], "O58": [9.53, 9.98, 0.56], "O60": [8.66, 6.86, -0.03], "O62": [2.76, 0.98, 4.4], "O76": [10.61, 9.91, 3.88], "O82": [10.82, 4.24, 3.72], "O84": [7.57, 8.56, 1.29], "O85": [8.02, 8.89, 5.17], "Si97": [8.1, -1.54, 0.59], "Si98": [8.59, 7.09, 1.61]}}]}